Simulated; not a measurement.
{"formula": "In4AsP3", "space_group": "P-43m", "property": "a dopant's or impurity's charge states, levels and formation energy", "of": {"defect": "interstitial Mo"}, "series": ["Guests between the atoms in In4AsP3 (P-43m)", "Mo between the atoms in different crystals"], "results": {"r²SCAN+rVV10": {"method": {"name": "r²SCAN+rVV10 supercell at one k-point, searched from several starting structures in PBEsol, with more supplied afterwards, corrected for its size, and set against HSE06's band edges, with the energies of the states that are stable or nearly so from a larger supercell of 96 atoms at four k-points", "program": "VASP 6.6.1 for the supercells and the alignment of the band edges, and our DFT code for the host's permittivities, gap in HSE06 and competing phases, with our own scripts for the search, the relaxations and the size correction", "known_error": "As it's run here, against 10 measured levels of interstitials (all in Si or Ge), this method was 0.08 eV off on average, or 7% of the gap (18% at worst), where guessing mid-gap is 27% off. Any that it didn't find in the gap (2) count as at its edge. That passed our mark. As it's run here, against 33 measured levels of 4d and 5d metals on a site (21 in Si or Ge), this method was 0.18 eV off on average, or 14% of the gap (35% at worst), and mostly too high, where guessing mid-gap is 26% off. Any that it didn't find in the gap (5) count as at its edge. That passed our mark. The tests of the method as it's run here weren't blind: the calculation, and our rules for which values count, were refined after results on those cases had been seen, though nothing was fitted to them. Formation energies were checked only for 8 interstitial 3d metals in Si, and were 0.43 eV (16%) from measured ones on average, and mostly too low.", "formation_energies": "They are VASP's, all lowered by 0.05 eV, which is our DFT code's difference from it on single points at a charge of +1, each with its own elements. That is because VASP's PAW files here are lighter."}, "values": {"host_band_gap_in_HSE06_eV": 1.15, "stable_charges": [4, 3, 2, 1, 0], "further_charges_may_be_stable": true, "transition_levels": [{"charges": "+4/+3", "above_valence_band_eV": 0.08, "below_conduction_band_eV": 1.07}, {"charges": "+3/+2", "above_valence_band_eV": 0.13, "below_conduction_band_eV": 1.01}, {"charges": "+2/+1", "above_valence_band_eV": 0.46, "below_conduction_band_eV": 0.69}, {"charges": "+1/0", "above_valence_band_eV": null, "below_conduction_band_eV": null}], "formation_energy_with_fermi_level_at_valence_band_top_eV": {"+5": 3.42, "+4": 2.74, "+3": 2.82, "+2": 2.95, "+1": 3.41, "0": null}, "formation_energy_with_fermi_level_in_mid_gap_eV": 3.98, "growth_for_these_energies": {"favours_the_defect": "most", "chemical_potentials_from_elements_at_0_K_eV": {"Mo": -0.74}, "in_equilibrium_with": ["elemental In", "solid InP from the Materials Project", "solid MoP from the Materials Project"]}, "unpaired_electrons": {"+4": 2, "+3": 3, "+2": 4, "+1": 5}, "capture_of_a_carrier": {"check_of_the_relaxation_energy": {"method": "r²SCAN+rVV10 in VASP, on its own structures, corrected for each cell's size", "in_the_first_supercell_at_one_k_point_eV": 0.21, "in_96_atoms_with_four_k_points_eV": 0.18}, "charge_before": 2, "captures": "electron", "zero_phonon_line_eV": 0.69, "relaxation_energy_eV": 0.21, "mean_phonon_energy_meV": 30, "huang_rhys_factor": 7.2, "classical_barrier_to_nonradiative_capture_eV": 0.26, "emission_peak_if_radiative_eV": 0.47, "emission_width_at_300_K_eV": 0.26}}, "bader_charges": {"method": "Bader's partition of r²SCAN+rVV10's density in our DFT code, on VASP's structures and spins, in units of e. They are usually much smaller than formal charges.", "by_the_cell's_charge": {"+4": {"guest": 0.93, "nearest_neighbours": [{"element": "As", "count": 1, "mean_charge": -0.82, "in_the_perfect_crystal": -0.85}, {"element": "P", "count": 3, "mean_charge": -0.93, "in_the_perfect_crystal": -0.96}]}, "+3": {"guest": 0.99, "nearest_neighbours": [{"element": "In", "count": 4, "mean_charge": 0.94, "in_the_perfect_crystal": 0.93}, {"element": "As", "count": 2, "mean_charge": -0.85, "in_the_perfect_crystal": -0.86}, {"element": "P", "count": 4, "mean_charge": -0.98, "in_the_perfect_crystal": -0.96}]}, "+2": {"guest": 0.73, "nearest_neighbours": [{"element": "In", "count": 2, "mean_charge": 0.91, "in_the_perfect_crystal": 0.93}, {"element": "As", "count": 1, "mean_charge": -0.89, "in_the_perfect_crystal": -0.85}, {"element": "P", "count": 3, "mean_charge": -0.99, "in_the_perfect_crystal": -0.96}]}, "+1": {"guest": 0.57, "nearest_neighbours": [{"element": "In", "count": 3, "mean_charge": 0.9, "in_the_perfect_crystal": 0.93}, {"element": "As", "count": 1, "mean_charge": -0.91, "in_the_perfect_crystal": -0.86}, {"element": "P", "count": 3, "mean_charge": -1.02, "in_the_perfect_crystal": -0.96}]}}}, "second_code": {"method": "Our DFT code repeated the stable states in r²SCAN+rVV10 as single points on VASP's structures and spins, with its own PAW files and its own energies of the elements. It then searched each for a lower electronic state, with the spin free and the atoms held. The structures, the band edges, any change in a larger supercell and any hydrogen-like estimate are taken from the first calculation, so those aren't checked.", "levels_above_valence_band": {"(+4/+3)": {"VASP_eV": 0.08, "dft_eV": 0.08, "difference_as_percent_of_the_gap": 0.3}, "(+3/+2)": {"VASP_eV": 0.13, "dft_eV": 0.14, "difference_as_percent_of_the_gap": 0.6}, "(+2/+1)": {"VASP_eV": 0.46, "dft_eV": 0.47, "difference_as_percent_of_the_gap": 0.9}}, "formation_energy_from_the_elements_in_mid_gap": {"VASP_eV": 3.28, "dft_eV": 3.24, "difference_as_percent": -1.4}, "search_by_charge": {"+4": "It found no state more than 0.05 eV lower.", "+3": "It found no state more than 0.05 eV lower.", "+2": "It found no state more than 0.05 eV lower.", "+1": "It found no state more than 0.05 eV lower."}}}, "HSE06": {"method": {"name": "HSE06 supercell at one k-point, with the atoms relaxed from where r²SCAN+rVV10 left them after a search in PBEsol, and also from where the other hybrid did, and from the structures that were supplied afterwards, and corrected for its size, with r²SCAN+rVV10's changes of energy in a larger supercell of 96 atoms at four k-points", "program": "Our DFT code, after the semilocal runs in VASP 6.6.1, with our own scripts for the search, the relaxations and the size correction", "known_error": "As it's run here, against 9 measured levels of interstitials (all in Si or Ge), this method was 0.13 eV off on average, or 12% of the gap (28% at worst), where guessing mid-gap is 26% off. Any that it didn't find in the gap (2) count as at its edge. That missed our pass mark, since it lacked over a fifth of the levels. It gave no value for 1 more. As it's run here, against 33 measured levels of 4d and 5d metals on a site (21 in Si or Ge), this method was 0.12 eV off on average, or 10% of the gap (32% at worst), and mostly too high, where guessing mid-gap is 26% off. Any that it didn't find in the gap (6) count as at its edge. That passed our mark. The tests of the method as it's run here weren't blind: the calculation, and our rules for which values count, were refined after results on those cases had been seen, though nothing was fitted to them."}, "values": {"host_band_gap_eV": 1.15, "stable_charges": [4, 3, 2, 1, 0], "further_charges_may_be_stable": true, "transition_levels": [{"charges": "+4/+3", "above_valence_band_eV": 0.01, "below_conduction_band_eV": 1.14}, {"charges": "+3/+2", "above_valence_band_eV": 0.07, "below_conduction_band_eV": 1.07}, {"charges": "+2/+1", "above_valence_band_eV": 0.43, "below_conduction_band_eV": 0.72}, {"charges": "+1/0", "above_valence_band_eV": null, "below_conduction_band_eV": null}], "capture_of_a_carrier": {"check_of_the_relaxation_energy": {"method": "r²SCAN+rVV10 in VASP, on its own structures, corrected for each cell's size", "in_the_first_supercell_at_one_k_point_eV": 0.21, "in_96_atoms_with_four_k_points_eV": 0.18}, "charge_before": 2, "captures": "electron", "zero_phonon_line_eV": 0.72, "relaxation_energy_eV": 0.24, "mean_phonon_energy_meV": 30, "huang_rhys_factor": 7.8, "classical_barrier_to_nonradiative_capture_eV": 0.24, "emission_peak_if_radiative_eV": 0.48, "emission_width_at_300_K_eV": 0.27}}}, "DD-RSH-CAM": {"method": {"name": "DD-RSH-CAM supercell at one k-point, with the atoms relaxed from where r²SCAN+rVV10 left them after a search in PBEsol, and also from where the other hybrid did, and from the structures that were supplied afterwards, and corrected for its size, with r²SCAN+rVV10's changes of energy in a larger supercell of 96 atoms at four k-points", "program": "Our DFT code, after the semilocal runs in VASP 6.6.1, with our own scripts for the search, the relaxations and the size correction", "known_error": "As it's run here, against 9 measured levels of interstitials (all in Si or Ge), this method was 0.23 eV off on average, or 20% of the gap (54% at worst), and mostly too high, where guessing mid-gap is 26% off. Any that it didn't find in the gap (2) count as at its edge. That missed our pass mark, since it lacked over a fifth of the levels. It gave no value for 1 more. As it's run here, against 31 measured levels of 4d and 5d metals on a site (21 in Si or Ge), this method was 0.17 eV off on average, or 13% of the gap (32% at worst), and mostly too high, where guessing mid-gap is 25% off. Any that it didn't find in the gap (6) count as at its edge. That passed our mark. It gave no value for 2 more. The tests of the method as it's run here weren't blind: the calculation, and our rules for which values count, were refined after results on those cases had been seen, though nothing was fitted to them."}, "values": {"host_band_gap_eV": 1.18, "stable_charges": [3, 2, 1, 0], "further_charges_may_be_stable": true, "transition_levels": [{"charges": "+3/+2", "above_valence_band_eV": 0.15, "below_conduction_band_eV": 1.03}, {"charges": "+2/+1", "above_valence_band_eV": 0.42, "below_conduction_band_eV": 0.75}, {"charges": "+1/0", "above_valence_band_eV": null, "below_conduction_band_eV": null}], "capture_of_a_carrier": {"check_of_the_relaxation_energy": {"method": "r²SCAN+rVV10 in VASP, on its own structures, corrected for each cell's size", "in_the_first_supercell_at_one_k_point_eV": 0.21, "in_96_atoms_with_four_k_points_eV": 0.18}, "charge_before": 2, "captures": "electron", "zero_phonon_line_eV": 0.75, "relaxation_energy_eV": 0.22, "mean_phonon_energy_meV": 30, "huang_rhys_factor": 7.3, "classical_barrier_to_nonradiative_capture_eV": 0.32, "emission_peak_if_radiative_eV": 0.53, "emission_width_at_300_K_eV": 0.27}}}}, "agreement": "The functionals r²SCAN+rVV10, HSE06 and DD-RSH-CAM agree that this defect can turn positive (a donor level), but not on its charges: in r²SCAN+rVV10 and HSE06 it is stable at a charge of +4, +3, +2, +1 and 0; in DD-RSH-CAM at +3, +2, +1 and 0. A level counts here however deep it is, and needn't dope the crystal. Further charges may be stable in each. Of the levels that can be compared, (+3/+2) differs most: r²SCAN+rVV10, HSE06 and DD-RSH-CAM put it 11%, 6% and 13% of the way up their gaps, and differ by 7% of the gap. Levels that aren't settled in r²SCAN+rVV10, HSE06 and DD-RSH-CAM are left out of this comparison, and may differ more. These results aren't independent: they share the structures that were supplied, the hybrids otherwise start from r²SCAN+rVV10's structures and spins, or from each other's, and try no other charge, and r²SCAN+rVV10 takes HSE06's band edges.", "formation_energy_from_the_elements_in_mid_gap": {"about": "The guest comes from its element at 0 K, and any atom that it replaces returns to its own, so no compound limits their chemical potentials. The Fermi level is in the middle of HSE06's gap, and each method has its own lowest charge there. The elements have r²SCAN's structures and magnetic orders in each method, but for weak moments and moves worth under 0.05 eV, and any change that r²SCAN found in a larger supercell is added in each. Unless it's noted otherwise, the r²SCAN and rev-vdW-DF2 values are VASP's, shifted by our DFT code's difference from it on single points in r²SCAN. The HSE06 value comes from the same code and supercells as its levels, with no dispersion forces. The rev-vdW-DF2 value comes from single points in VASP on r²SCAN's structures and spins, at each charge within 0.5 eV of the lowest in r²SCAN. HSE06's and rev-vdW-DF2's formation energies haven't been checked against measurements.", "r²SCAN+rVV10": {"program": "VASP, shifted towards our DFT code", "charge": 1, "energy_eV": 3.24}, "HSE06": {"no_value": "It isn't settled in this method."}, "rev-vdW-DF2": {"program": "VASP, shifted towards our DFT code", "charge": 1, "energy_eV": 3.69}, "agreement": {"on_the_sign": "they agree", "spread_eV": 0.45, "spread_as_percent_of_the_mean_size": 13}}, "explaining_quantities": {"about": "These are for the first supercell, and the charges that came out stable, except those whose energy is only an estimate. Each functional relaxes from the last one's structure, and stops once it's predicted to gain under 8 meV more (16 in r²SCAN, after its first step), so distances may be a few hundredths of an Å off its own minimum, or still the last one's. One k-point can split bonds that should be equal, by as much as 6% for a soft centre in a narrow gap, and so a splitting of that size doesn't show a real distortion. A guest's move off its site may be false too. Orbitals are Kohn–Sham ones at the supercell's one k-point, which misses the band edges, and count from that functional's own valence-band top with no correction for the cell's charge, so they aren't transition levels. The nearest atoms needn't all be bonded.", "host_band_edges_on_r²SCAN+rVV10's_structure_with_the_mean_potentials_aligned": {"r²SCAN+rVV10": {"valence_band_top_eV": 0.0, "conduction_band_bottom_eV": 0.81}, "HSE06": {"valence_band_top_eV": -0.21, "conduction_band_bottom_eV": 0.93}}, "host_static_permittivity_in_r²SCAN_principal_values": [13.2, 13.2, 13.2], "r²SCAN+rVV10": {"moments_and_shares": "within VASP's atomic spheres", "by_charge": {"+4": {"nearest_atoms_Å": {"P": [2.41, 2.42, 2.42], "As": [2.54]}, "largest_move_of_a_host_atom_Å": 0.26, "the_cell's_moment_μB": 2, "moment_on_the_guest_μB": 1.53, "highest_filled_orbital": {"eV": -0.07, "percent_on_the_guest": 57}, "lowest_empty_orbital": {"eV": 0.5, "percent_on_the_guest": 50}}, "+3": {"nearest_atoms_Å": {"P": [2.76, 2.76, 2.82, 2.82], "As": [2.85, 2.87], "In": [2.91, 2.93, 2.94, 2.94]}, "largest_move_of_a_host_atom_Å": 0.37, "the_cell's_moment_μB": 3, "moment_on_the_guest_μB": 2.42, "highest_filled_orbital": {"eV": -0.56, "percent_on_the_guest": 20}, "lowest_empty_orbital": {"eV": 0.9, "percent_on_the_guest": 53}}, "+2": {"no_atom_moved_in_this_functional": true, "nearest_atoms_Å": {"P": [2.47, 2.48, 2.49], "As": [2.76], "In": [2.98, 3.01, 3.01]}, "largest_move_of_a_host_atom_Å": 0.18, "the_cell's_moment_μB": 4, "moment_on_the_guest_μB": 2.57, "highest_filled_orbital": {"eV": 0.28, "percent_on_the_guest": 51}, "lowest_empty_orbital": {"eV": 0.65, "percent_on_the_guest": 56}}, "+1": {"no_atom_moved_in_this_functional": true, "nearest_atoms_Å": {"P": [2.55, 2.55, 2.56], "As": [2.75], "In": [2.97, 2.99, 3.0, 3.15, 3.16, 3.17]}, "largest_move_of_a_host_atom_Å": 0.13, "the_cell's_moment_μB": 5, "moment_on_the_guest_μB": 3.1, "highest_filled_orbital": {"eV": 0.46, "percent_on_the_guest": 57}, "lowest_empty_orbital": {"eV": 1.54, "percent_on_the_guest": 46}}}}, "HSE06": {"moments_and_shares": "Hirshfeld's and Voronoi's, in our DFT code", "by_charge": {"+4": {"nearest_atoms_Å": {"P": [2.4, 2.41, 2.41], "As": [2.53]}, "largest_move_of_a_host_atom_Å": 0.25, "the_cell's_moment_μB": 2, "moment_on_the_guest_μB": 1.5, "highest_filled_orbital": {"eV": -0.22, "percent_on_the_guest": 34}, "lowest_empty_orbital": {"eV": 0.92, "percent_on_the_guest": 32}}, "+3": {"no_atom_moved_in_this_functional": true, "nearest_atoms_Å": {"P": [2.76, 2.76, 2.82, 2.82], "As": [2.85, 2.87], "In": [2.91, 2.93, 2.94, 2.94]}, "largest_move_of_a_host_atom_Å": 0.37, "the_cell's_moment_μB": 3, "moment_on_the_guest_μB": 2.45, "highest_filled_orbital": {"eV": -0.64, "percent_on_the_guest": 6}, "lowest_empty_orbital": {"eV": 1.31, "percent_on_the_guest": 36}}, "+2": {"no_atom_moved_in_this_functional": true, "nearest_atoms_Å": {"P": [2.47, 2.48, 2.49], "As": [2.76], "In": [2.98, 3.01, 3.01]}, "largest_move_of_a_host_atom_Å": 0.18, "the_cell's_moment_μB": 4, "moment_on_the_guest_μB": 2.6, "highest_filled_orbital": {"eV": 0.19, "percent_on_the_guest": 31}, "lowest_empty_orbital": {"eV": 1.12, "percent_on_the_guest": 37}}, "+1": {"no_atom_moved_in_this_functional": true, "nearest_atoms_Å": {"P": [2.55, 2.55, 2.56], "As": [2.75], "In": [2.97, 2.99, 3.0, 3.15, 3.16, 3.17]}, "largest_move_of_a_host_atom_Å": 0.13, "the_cell's_moment_μB": 5, "moment_on_the_guest_μB": 3.13, "highest_filled_orbital": {"eV": 0.38, "percent_on_the_guest": 36}, "lowest_empty_orbital": {"eV": 2.03, "percent_on_the_guest": 22}}}}, "DD-RSH-CAM": {"moments_and_shares": "Hirshfeld's and Voronoi's, in our DFT code", "by_charge": {"+3": {"nearest_atoms_Å": {"P": [2.75, 2.75, 2.8, 2.81], "As": [2.83, 2.85], "In": [2.92, 2.93, 2.95, 2.95]}, "largest_move_of_a_host_atom_Å": 0.37, "the_cell's_moment_μB": 3, "moment_on_the_guest_μB": 2.51, "highest_filled_orbital": {"eV": -0.65, "percent_on_the_guest": 3}, "lowest_empty_orbital": {"eV": 1.41, "percent_on_the_guest": 34}}, "+2": {"nearest_atoms_Å": {"P": [2.47, 2.49, 2.5], "As": [2.76], "In": [3.0, 3.01, 3.01]}, "largest_move_of_a_host_atom_Å": 0.19, "the_cell's_moment_μB": 4, "moment_on_the_guest_μB": 2.7, "highest_filled_orbital": {"eV": 0.09, "percent_on_the_guest": 28}, "lowest_empty_orbital": {"eV": 1.17, "percent_on_the_guest": 36}}, "+1": {"no_atom_moved_in_this_functional": true, "nearest_atoms_Å": {"P": [2.55, 2.55, 2.56], "As": [2.75], "In": [2.97, 2.99, 3.0, 3.15, 3.16, 3.17]}, "largest_move_of_a_host_atom_Å": 0.13, "the_cell's_moment_μB": 5, "moment_on_the_guest_μB": 3.21, "highest_filled_orbital": {"eV": 0.3, "percent_on_the_guest": 34}, "lowest_empty_orbital": {"eV": 2.12, "percent_on_the_guest": 19}}}}}, "structure": {"host": {"relaxed_in": "r²SCAN+rVV10", "relaxed_by": "our DFT code", "cell": {"a": 5.934}, "sites": [["In", "4e", 0.2539, 0.2539, 0.2539], ["As", "1a", 0, 0, 0], ["P", "3c", 0, 0.5, 0.5]], "starting_structure": "an ordered model of a disordered alloy, made by putting other elements into a structure from the Materials Project or the Crystallography Open Database and relaxing it with the learned potential PET-OMat"}, "defect_in_r²SCAN+rVV10": {"supercell_vectors_Å": [[-5.934, -5.934, 5.934], [-5.934, 5.934, 5.934], [-5.934, 0.0, -11.868]], "the_16_nearest_atoms_from_the_guest_by_charge_Å": {"+4": [["P", -1.39, -1.39, 1.39], ["P", -1.35, 1.4, -1.43], ["P", 1.44, 1.39, 1.36], ["As", 1.5, -1.42, -1.48], ["In", -0.01, 0.04, 3.14], ["In", -3.15, 0.05, 0.0], ["In", 0.04, 3.15, -0.02], ["In", 0.05, -3.19, -0.04], ["In", 0.04, 0.02, -3.23], ["In", 3.26, 0.02, -0.02], ["In", -2.82, 2.86, 2.83], ["As", 1.57, -1.51, 4.43], ["As", -4.44, -1.51, -1.57], ["P", -1.48, -4.48, -1.55], ["P", -1.47, 4.5, 1.48], ["P", 1.55, -4.48, 1.48]], "+3": [["P", -0.06, 0.03, -2.76], ["P", 2.76, 0.01, 0.03], ["P", 0.03, 0.02, 2.82], ["P", -2.82, 0.02, 0.01], ["As", -0.02, -2.85, 0.01], ["As", -0.03, 2.87, 0.02], ["In", 1.68, 1.7, -1.66], ["In", -1.69, 1.67, 1.71], ["In", -1.75, -1.67, -1.67], ["In", 1.67, -1.69, 1.73], ["In", 1.43, -1.4, -4.35], ["In", 4.38, -1.41, -1.44], ["In", 4.34, 1.48, 1.53], ["In", -1.48, -1.39, 4.4], ["In", -4.4, 1.49, -1.48], ["In", -1.57, 1.48, -4.37]], "+2": [["P", 1.61, 1.32, 1.32], ["P", -1.31, 1.38, -1.6], ["P", -1.33, -1.6, 1.38], ["As", 1.63, -1.56, -1.58], ["In", -2.98, -0.06, -0.06], ["In", 0.05, -0.1, 3.01], ["In", 0.08, 3.01, -0.1], ["In", 0.13, -3.21, -0.1], ["In", 0.13, -0.1, -3.23], ["In", 3.28, -0.09, -0.11], ["P", -1.37, 4.39, 1.41], ["P", -1.38, 1.42, 4.39], ["P", -4.39, 1.41, 1.41], ["In", -2.79, 2.81, 2.8], ["As", -4.34, -1.6, -1.61], ["As", 1.65, -1.61, 4.36]], "+1": [["P", -1.43, -1.4, 1.57], ["P", 1.58, -1.4, -1.42], ["P", -1.42, 1.59, -1.42], ["As", 1.58, 1.6, 1.58], ["In", 0.04, -2.97, 0.04], ["In", 0.04, 0.06, -2.99], ["In", -3.0, 0.06, 0.05], ["In", 0.05, 0.07, 3.15], ["In", 3.16, 0.07, 0.06], ["In", 0.05, 3.17, 0.05], ["P", -1.44, -4.39, -1.43], ["P", -1.43, -1.41, -4.4], ["P", -4.41, -1.41, -1.44], ["As", 1.58, -4.37, 1.58], ["As", 1.57, 1.6, -4.4], ["As", -4.41, 1.6, 1.57]]}}}, "notes": {"on all the methods": ["Charges from +6 to −4 were calculated, in a supercell of 48 atoms whose images lie 10.3 Å apart. There, at one mean-value k-point, away from Γ, VASP relaxed 128 defect structures with PBEsol, and then, with r²SCAN+rVV10, the best at each charge that the defect held. A relaxation stops, often at its first step in the second functional, once it is predicted to gain under 4 meV more in the first or 8 meV in the second (16 after its first step), and that gain is counted. One that runs out of steps may have up to 50 meV left. The size correction (after Kumagai and Oba) uses a static permittivity of 13.2. Of the structures in PBEsol, 52 began from random places, at charges of +4, +3, +2, +1 and 0. Where PBEsol left other forms near the best there, the lowest few were relaxed in r²SCAN+rVV10 too. Last, twelve in PBEsol began from the best structure of a nearby charge. That stage, with its finds carried to nearby charges, lowered the first supercell's own state by 0.08 eV at +3. Since the first supercell's size can decide between close structures, three more of them, at charges of +3, +2 and +1, were relaxed in r²SCAN+rVV10 in a larger one too. No clearly lower state came of that. After all that, two more structures were supplied, since other runs of ours suggested a lower state or a further stable charge. At +2 and +1 there were two that we had reached by relaxations, at this charge or others, in a further search of spins on some of the structures that this study had found in PBEsol. Each was relaxed in r²SCAN+rVV10 in the first supercell and, if it was sound there, in the larger one, which decides. That lowered r²SCAN+rVV10's own state by 0.18 eV at +2 and 0.48 eV at +1. Each form that we had reached so was also tried in PBEsol at any nearby charge where it seemed promising, and only the best were supplied.", "But for what was supplied, only its likeliest places and some random ones were calculated, so a lower one may have been missed.", "A guest that takes a host atom's site, and leaves that atom between the others, can count as this defect too, but the search often misses such forms. The values aren't compared with those of the two as separate defects, which may cost less.", "Only the nearest neighbours are listed, so longer bonds may be left out.", "Every value leaves out spin–orbit coupling, which in r²SCAN+rVV10 narrows the host's gap by 0.05 eV (6%).", "The host was relaxed with its symmetry kept. On a coarser k-mesh that both codes took, VASP's gap with the supercell's PAW files differs from our DFT code's in HSE06 by −0.004 eV (−0.3%), and in DD-RSH-CAM by −0.033 eV (−2.8%).", "DD-RSH-CAM's share of exact exchange comes from the electronic permittivity in r²SCAN, and wasn't made self-consistent. Fitted to the screening in the random-phase approximation on r²SCAN's bands, its inverse range is 1.20 Å⁻¹.", "The search can still miss a lower structure. In 91 settled defects of a random sample, twelve further random starting structures at each charge that they held lowered the least energy at some Fermi level by over 0.1 eV in 11, in r²SCAN's first supercell. The median of those falls was 0.4 eV (17% of the gap), and the largest 1.9 eV. Counting unstable charges too, 27 of 424 states fell by over 0.1 eV. This record's values include no such further random structures.", "At a charge of +3, the stage with random starts replaced the search's earlier state, for a gain of under 0.5 eV. That earlier state may not have gone on to any larger supercell or hybrid, where it could be the lower. ", "To scale any error here, 0.1 eV is 8.7% of this crystal's gap in HSE06. The tests and other runs of ours that the methods' notes cite mostly used earlier builds of the programs."], "on r²SCAN+rVV10": ["Aligned by the mean electrostatic potential, HSE06's valence-band top lies 0.21 eV below r²SCAN+rVV10's, and its conduction-band bottom 0.12 eV above r²SCAN+rVV10's, whose gap is 0.81 eV with the supercell's settings. Unless it is said below, a deep level stays put while those edges move, so its depth changes by that edge's shift.", "With r²SCAN+rVV10, VASP also relaxed the states that are stable or nearly so in a larger supercell, of 96 atoms whose images lie 14.5 Å apart, and corrected them likewise. That changed their energies by −0.26 eV at +4, +0.04 eV at +3, −0.08 eV at +2, −0.03 eV at +1 and −0.08 eV at 0. In that cell they and the perfect crystal were last relaxed with four k-points in place of one, which by itself changed their energies by up to 0.04 eV. The results include those changes, while the structures and the relaxation that follows a capture are the first cell's. Any other charge takes the change of the nearest one that was repeated. Counting from the valence-band top, the first cell alone gave (+3/+2) at 0.26 eV; (+2/+1) at 0.40 eV; (+1/0) not settled. A still larger cell might move (+4/+3) and (+3/+2) by up to as much again, either way.", "The level (+1/0) isn't given: a further electron may well be held like the one before it, but this method can't show how deeply. It isn't known whether the defect can turn negative.", "At a charge of +4, with two unpaired electrons and 91% of the atoms' spin on one Mo, it has 3 P at 2.42 Å and 1 As at 2.54 Å. At a charge of +3, with three unpaired electrons and 95% of the atoms' spin on one Mo, it has 4 P at 2.76 to 2.82 Å, 2 As at 2.86 Å and 4 In at 2.91 to 2.94 Å. At a charge of +2, with four unpaired electrons and 84% of the atoms' spin on one Mo, it has 3 P at 2.47 to 2.49 Å, 1 As at 2.76 Å and 2 In at 2.98 to 3.01 Å. At a charge of +1, with five unpaired electrons and 83% of the atoms' spin on one Mo, it has 3 P at 2.55 Å, 1 As at 2.75 Å and 3 In at 2.97 to 3.00 Å.", "These energies put the crystal 4 meV per atom above its competing phases of other formulas, which is within the functional's error, so it is taken as level with them, which narrows the chemical potentials' range or fixes them. From its element at 0 K, whatever else that would form, it costs 0.74 eV less.", "At a charge of +2 the defect can capture an electron from the conduction-band bottom, which frees 0.69 eV. The atoms then move, by 2.5 amu^½ Å in mass-weighted distance, and give 0.21 eV to phonons, so the emission peaks at 0.47 eV. Of that relaxation, 0.04 eV is the correction for the cell's size, mostly for the ions' polarisation beyond it. The motion and its forces are only those within the cell. By the forces that set off that motion, the phonons' mean energy is 30 meV, and so the Huang–Rhys factor is 7.2. That makes the band 0.19 eV wide at half its height in the cold, and 0.26 eV at 300 K. The two states' parabolas cross 0.26 eV up, which is the classical barrier to capture without light. Any error in HSE06's gap passes into these energies. Stiff modes rule the phonons' mean energy, so the Huang–Rhys factor is a lower bound. This isn't the light of a transition within Mo's own d or f shells, which wasn't calculated. In our tests of an earlier version of this method in GaN, emission peaks were 0.15 to 0.9 eV too low, or 4 to 26% of its gap.", "At a charge of −2 at least one starting structure didn't settle, or moved atoms too far out for this cell, and is left out. Where Mo has a partly filled d or f shell, its levels are less sure, since r²SCAN misplaces such a shell. That near the valence-band top, and at so high a charge, (+4/+3) and (+3/+2) may not lie in the gap at all, given the error of the correction for the cell's size.", "These further numbers aren't settled. By r²SCAN+rVV10's own states, at +6, +5, +4, +3, +2, +1, 0, −1, −2, −3 and −4, (+1/0) lies 0.30 eV inside the conduction band.", "These numbers aren't settled, and are only for information. With the Fermi level at the valence-band top, the formation energy came out at 4.55 eV or less at a charge of 0. A bound isn't a run's energy, but that of the next charge with a weakly bound carrier added.", "With the Fermi level at the valence-band top, the formation energy is 4.35 eV at a charge of +6, 6.73 eV at −1, 8.81 eV at −2, 10.98 eV at −3 and 13.52 eV at −4. By these runs those charges are never stable, and in a larger cell the defect may not keep them.", "At a charge of +5, where it isn't stable, the last carriers may be the band's own, which only so small a cell holds near the defect. The size correction reaches 3.9 eV in the first supercell, so the energy at a charge of +5, +4 and +3 is less sure. The level (+4/+3) lies inside r²SCAN's own valence band, and would leave the gap if it moved with that edge to HSE06's. The level (+3/+2) lies inside r²SCAN's own valence band, and would leave the gap if it moved with that edge to HSE06's. The charge +3 is stable by only 0.03 eV, which is within this method's error, so it may not be stable at all.", "The chemical potentials rest on energies at 0 K in r²SCAN+rVV10, by our DFT code, of the elements, the host and any competing phases, each relaxed within its symmetry and searched for lower magnetic states in small cells. Those phases were picked from lists of known and predicted crystals by earlier calculations and learned potentials' estimates, so one may have been missed. Unmeasured cells that seem to be only the host with a little of the guest weren't counted."], "on HSE06": ["Our DFT code then relaxed the perfect cell and 18 of the defect's structures in HSE06, on the same lattice but without dispersion forces. The perfect cell's atoms hardly moved. The valence-band top and the gap of 1.15 eV are HSE06's by our DFT code for the crystal's own cell, whose atoms were relaxed likewise, but on a k-mesh and with its symmetry kept. That hardly changed the gap.", "At each structure's end our DFT code searched for a lower electronic state, with the net spin free. The atoms were held in that search, so it can miss a state that is lower only once they have moved. For the states that count it found none more than 0.03 eV lower.", "At a charge of 0 the defect was also relaxed from the structure and spin that it has in DD-RSH-CAM, which gave no clearly lower state that it holds tightly. Last, this hybrid relaxed the defect straight from each supplied structure. At +2 and +1 that gave the state that counts, whose gain on relaxing is from there.", "With r²SCAN+rVV10, VASP also relaxed the states that are stable or nearly so in a larger supercell, of 96 atoms whose images lie 14.5 Å apart, and corrected them likewise. That changed their energies by −0.26 eV at +4, +0.04 eV at +3, −0.08 eV at +2, −0.03 eV at +1 and −0.08 eV at 0. In that cell they and the perfect crystal were last relaxed with four k-points in place of one, which by itself changed their energies by up to 0.04 eV. HSE06 wasn't run in that cell, and its energies at those charges are given the same changes. A still larger cell might move a level by up to as much again, either way. Any other charge takes the change of the nearest one that was repeated.", "As the Fermi level rises through the gap, the defect's charge goes from +4 to +3, then +2, then +1, then 0. (+4/+3) lies 0.01 eV above the valence-band top and 1.14 eV below the conduction-band bottom. (+3/+2) lies 0.07 eV above the valence-band top and 1.07 eV below the conduction-band bottom. (+2/+1) lies 0.43 eV above the valence-band top and 0.72 eV below the conduction-band bottom. (+1/0) isn't settled: at a charge of 0, a further electron may well be held like the one before it, but this method can't show by how much. It isn't known whether the defect can turn negative.", "Counting from the valence-band top, the study from r²SCAN+rVV10's energies, in the same gap, has (+4/+3) at 0.08 eV; (+3/+2) at 0.13 eV; (+2/+1) at 0.46 eV; (+1/0) not settled.", "At a charge of +4, with two unpaired electrons and 74% of the atoms' spin on one Mo, it has 3 P at 2.40 Å and 1 As at 2.53 Å. At a charge of +3, with three unpaired electrons and 82% of the atoms' spin on one Mo, it has 4 P at 2.76 to 2.82 Å, 2 As at 2.86 Å and 4 In at 2.91 to 2.94 Å. At a charge of +2, with four unpaired electrons and 65% of the atoms' spin on one Mo, it has 3 P at 2.47 to 2.49 Å, 1 As at 2.76 Å and 2 In at 2.98 to 3.01 Å. At a charge of +1, with five unpaired electrons and 63% of the atoms' spin on one Mo, it has 3 P at 2.55 Å, 1 As at 2.75 Å and 3 In at 2.97 to 3.00 Å.", "The defect's own relaxation in HSE06 gained 0.05 eV at +6, 0.04 eV at +5, 0.01 eV at +4, 0.00 eV at +3, 0.00 eV at +2, 0.00 eV at +1, 0.06 eV at 0, 0.05 eV at −1, 0.01 eV at −2, 0.02 eV at −3 and 0.02 eV at −4.", "At a charge of +2 the defect can capture an electron from the conduction-band bottom, which frees 0.72 eV. The atoms then move, by 2.6 amu^½ Å in mass-weighted distance, and give 0.24 eV to phonons, so the emission peaks at 0.48 eV. Of that relaxation, 0.04 eV is the correction for the cell's size, mostly for the ions' polarisation beyond it. The motion and its forces are only those within the cell. By the forces that set off that motion, the phonons' mean energy is 30 meV, and so the Huang–Rhys factor is 7.8. That makes the band 0.20 eV wide at half its height in the cold, and 0.27 eV at 300 K. The two states' parabolas cross 0.24 eV up, which is the classical barrier to capture without light. Any error in HSE06's gap passes into these energies. Stiff modes rule the phonons' mean energy, so the Huang–Rhys factor is a lower bound. This isn't the light of a transition within Mo's own d or f shells, which wasn't calculated. This hybrid's light, as it's calculated here, wasn't checked against measurement.", "At a charge of −2 at least one starting structure didn't settle, or moved atoms too far out for this cell, and is left out. Where Mo has a partly filled d or f shell, its levels are less sure, since its starting structures and spins come mostly from semilocal functionals, and a hybrid too can misplace such a shell. That near the valence-band top, and at so high a charge, (+4/+3) and (+3/+2) may not lie in the gap at all, given the error of the correction for the cell's size.", "These further numbers aren't settled. By HSE06's own states, at +6, +5, +4, +3, +2, +1, 0, −1, −2, −3 and −4, (+1/0) lies 0.36 eV inside the conduction band.", "The charge +3 is stable by only 0.03 eV, which is within this method's error, so it may not be stable at all."], "on DD-RSH-CAM": ["Our DFT code then relaxed the perfect cell and 18 of the defect's structures in DD-RSH-CAM, on the same lattice but without dispersion forces. The perfect cell's atoms hardly moved. The valence-band top and the gap of 1.18 eV are DD-RSH-CAM's by our DFT code for the crystal's own cell, whose atoms were relaxed likewise, but on a k-mesh and with its symmetry kept. That hardly changed the gap. DD-RSH-CAM's share of exact exchange falls from 100% at short range to 10% at long range, which is the inverse of the crystal's electronic permittivity, and is half way between at 0.4 Å.", "At each structure's end our DFT code searched for a lower electronic state, with the net spin free. The atoms were held in that search, so it can miss a state that is lower only once they have moved. For the states that count it found none more than 0.03 eV lower.", "At a charge of 0 the defect was also relaxed from the structure and spin that it has in HSE06, which gave no clearly lower state that it holds tightly. Last, this hybrid relaxed the defect straight from each supplied structure. At +2 and +1 that gave the state that counts, whose gain on relaxing is from there.", "With r²SCAN+rVV10, VASP also relaxed the states that are stable or nearly so in a larger supercell, of 96 atoms whose images lie 14.5 Å apart, and corrected them likewise. That changed their energies by −0.26 eV at +4, +0.04 eV at +3, −0.08 eV at +2, −0.03 eV at +1 and −0.08 eV at 0. In that cell they and the perfect crystal were last relaxed with four k-points in place of one, which by itself changed their energies by up to 0.04 eV. DD-RSH-CAM wasn't run in that cell, and its energies at those charges are given the same changes. A still larger cell might move a level by up to as much again, either way. Any other charge takes the change of the nearest one that was repeated.", "As the Fermi level rises through the gap, the defect's charge goes from +3 to +2, then +1, then 0. (+3/+2) lies 0.15 eV above the valence-band top and 1.03 eV below the conduction-band bottom. (+2/+1) lies 0.42 eV above the valence-band top and 0.75 eV below the conduction-band bottom. (+1/0) isn't settled: at a charge of 0, a further electron may well be held like the one before it, but this method can't show by how much. It isn't known whether the defect can turn negative.", "Counting from the valence-band top, the study from r²SCAN+rVV10's energies, in HSE06's gap of 1.1 eV, has (+4/+3) at 0.08 eV; (+3/+2) at 0.13 eV; (+2/+1) at 0.46 eV; (+1/0) not settled. That puts (+4/+3) 1.07 eV, (+3/+2) 1.01 eV and (+2/+1) 0.69 eV below HSE06's conduction-band bottom.", "At a charge of +3, with three unpaired electrons and 84% of the atoms' spin on one Mo, it has 4 P at 2.75 to 2.81 Å, 2 As at 2.84 Å and 4 In at 2.92 to 2.95 Å. At a charge of +2, with four unpaired electrons and 68% of the atoms' spin on one Mo, it has 3 P at 2.49 Å, 1 As at 2.76 Å and 3 In at 3.01 Å. At a charge of +1, with five unpaired electrons and 64% of the atoms' spin on one Mo, it has 3 P at 2.55 Å, 1 As at 2.75 Å and 3 In at 2.97 to 3.00 Å.", "The defect's own relaxation in DD-RSH-CAM gained 0.03 eV at +6, 0.02 eV at +5, 0.01 eV at +4, 0.01 eV at +3, 0.01 eV at +2, 0.00 eV at +1, 0.02 eV at 0, 0.03 eV at −1, 0.01 eV at −2, 0.03 eV at −3 and 0.02 eV at −4.", "At a charge of +2 the defect can capture an electron from the conduction-band bottom, which frees 0.75 eV. The atoms then move, by 2.4 amu^½ Å in mass-weighted distance, and give 0.22 eV to phonons, so the emission peaks at 0.53 eV. Of that relaxation, 0.04 eV is the correction for the cell's size, mostly for the ions' polarisation beyond it. The motion and its forces are only those within the cell. By the forces that set off that motion, the phonons' mean energy is 30 meV, and so the Huang–Rhys factor is 7.3. That makes the band 0.19 eV wide at half its height in the cold, and 0.27 eV at 300 K. The two states' parabolas cross 0.32 eV up, which is the classical barrier to capture without light. Any error in DD-RSH-CAM's gap passes into these energies. Stiff modes rule the phonons' mean energy, so the Huang–Rhys factor is a lower bound. This isn't the light of a transition within Mo's own d or f shells, which wasn't calculated. This hybrid's light, as it's calculated here, wasn't checked against measurement.", "At a charge of −2 at least one starting structure didn't settle, or moved atoms too far out for this cell, and is left out. Where Mo has a partly filled d or f shell, its levels are less sure, since its starting structures and spins come mostly from semilocal functionals, and a hybrid too can misplace such a shell. That near the valence-band top, and at so high a charge, (+3/+2) may not lie in the gap at all, given the error of the correction for the cell's size.", "These further numbers aren't settled. By DD-RSH-CAM's own states, at +6, +5, +4, +3, +2, +1, 0, −1, −2, −3 and −4, (+1/0) lies 0.49 eV inside the conduction band."]}, "run_times": ["HSE06 single point, with a search for lower states, in our DFT code (48 atoms): 139 s on 8 vCPUs (AMD EPYC).", "HSE06 relaxation, with a search for lower states, in our DFT code, 17 runs (48 to 49 atoms): 65 to 1,740 s each on 8 vCPUs (AMD EPYC, Intel Xeon).", "HSE06 band edges of the host in our DFT code (8 atoms): 8 s on 16 vCPUs (AMD EPYC).", "HSE06 relaxation of the host's own cell in our DFT code (8 atoms): 31 s on 8 vCPUs (Intel Xeon).", "HSE06 band edges of the host in our DFT code (8 atoms): 15 s on 8 vCPUs (AMD EPYC).", "DD-RSH-CAM single point, with a search for lower states, in our DFT code (48 atoms): 132 s on 8 vCPUs (AMD EPYC).", "DD-RSH-CAM relaxation, with a search for lower states, in our DFT code, 17 runs (48 to 49 atoms): 64 to 4,051 s each on 8 vCPUs (AMD EPYC, Intel Xeon).", "DD-RSH-CAM band edges of the host in our DFT code (8 atoms): 11 s on 16 vCPUs (AMD EPYC).", "DD-RSH-CAM relaxation of the host's own cell in our DFT code (8 atoms): 18 s on 8 vCPUs (AMD EPYC).", "DD-RSH-CAM band edges of the host in our DFT code (8 atoms): 14 s on 8 vCPUs (AMD EPYC).", "HSE06 relaxation, with a search for lower states, in our DFT code, 3 runs (49 atoms): 16 to 20 s each on one H100.", "HSE06 single point, with a search for lower states, in our DFT code (49 atoms): 15 s on one H100.", "DD-RSH-CAM relaxation, with a search for lower states, in our DFT code, 3 runs (49 atoms): 30 to 40 s each on one H100.", "DD-RSH-CAM single point, with a search for lower states, in our DFT code (49 atoms): 24 s on one H100.", "HSE06 single point of a reference in our DFT code (1 atoms): 11 s on 8 vCPUs (AMD EPYC).", "r²SCAN+rVV10 single point, with a search for lower states, in our DFT code, 5 runs (48 to 49 atoms): 71 to 136 s each on 8 vCPUs (AMD EPYC, AMD EPYC 9755, Intel Xeon).", "r²SCAN+rVV10 single point of a reference in our DFT code (1 atoms): 4 s on 8 vCPUs (AMD EPYC)."]}